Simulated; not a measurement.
{"formula": "Ba2Ce3O8", "space_group": "C2/m", "property": "effective masses", "method": {"name": "r²SCAN without spin–orbit coupling or phonons, as the bare bands' conductivity masses, averaged over each edge's carriers at 300 K", "program": "The DFT code and BoltzTraP2 26.3.1"}, "notes": ["A carrier's mass is the harmonic mean over directions.", "The distance to the next band is the least at one k-point, among the states within 0.1 eV of the edge.", "A density-of-states mass gives the effective density of states at 300 K, and can lie under the conductivity mass where a band isn't parabolic.", "Values are capped at 50 mₑ. A heavier mass is only rough, and the interpolation's noise can make it far too light.", "Coordinates of k are in the reciprocal axes of the conventional cell.", "The remaining notes are on the crystal's structure and ground state.", "The gap in r²SCAN is typically 20 to 30% too narrow, by our tests."], "caution": "Some of these results are doubtful; see the notes after them.", "structure": {"cell": {"a": 12.433, "b": 7.191, "c": 6.015, "beta": 111.95}, "sites": [["Ba", "4i", 0.288, 0, 0.8487], ["Ce", "2a", 0, 0, 0], ["Ce", "4h", 0, 0.2588, 0.5], ["O", "4i", 0.093, 0, 0.4097], ["O", "4i", 0.4014, 0, 0.5495], ["O", "8j", 0.1041, 0.211, 0.8895]], "relaxed_in": "r²SCAN", "starting_structure": "a calculated one from the Alexandria database"}, "values": {"electron_mass_mₑ": "over 50", "electron_masses_by_direction_mₑ": {"at 2° from c": "over 50", "along b": "over 50", "at 2° from the normal to the bc plane": "over 50"}, "electron_density_of_states_mass_mₑ": 28, "effective_density_of_conduction_states_at_300_K_per_cm3": 3.8e+21, "conduction_bottom_at": "Γ", "distance_to_the_next_conduction_band_eV": 0.03, "hole_mass_mₑ": 6.9, "hole_masses_by_direction_mₑ": {"along b": 5.5, "at 10° from [10−1]": 6.3, "at 30° from the normal to the ab plane": 10}, "hole_density_of_states_mass_mₑ": 11, "effective_density_of_valence_states_at_300_K_per_cm3": 9.3e+20, "valence_top_at": "near k = (0.26, 0, −0.45)", "distance_to_the_next_valence_band_eV": 0.0}, "ground_state": {"method": "r²SCAN", "program": "dft", "energy_above_hull_meV_per_atom": 89, "magnetic_order": "none"}, "notes_on_the_results": {"notes": ["Electrons, whose edge lies at Γ: 63 mₑ at 2° from c, 97 along b and 1600 at 2° from the normal to the bc plane, with a harmonic mean of 110. Their density-of-states mass, with all bands and valleys, is 28.4 mₑ. At the edge's own wavevector, the next band lies 0.13 eV higher. Among the states within 0.1 eV of the edge, that vertical distance falls to about 0.03 eV.", "HSE06 puts the conduction bottom at zone-boundary point k = (0, 0, 0.5), so the electrons' masses may differ from these.", "HSE06 puts the valence top near k = (0, 0.62, 0), so the holes' masses may differ from these.", "The conduction band may be cerium's 4f, which r²SCAN misplaces."], "on_the_method": {"known_error": "We have no test on bands as narrow as its electrons' and holes', whose masses depend strongly on the functional, and whose real carriers often hop as small polarons."}}, "run_times": {"this_property": ["r²SCAN single point with band energies, 5 runs (13 atoms, 48 k-points): from 6 s (bands at 67 k-points) to 27 s (bands at 320 k-points) on 16 vCPUs (Intel Xeon), summing to 95 s.", "r²SCAN single point with band energies (13 atoms, 48 k-points, bands at 1 k-point): 19 s on 4 vCPUs (Intel Xeon).", "BoltzTraP2, band interpolation and Boltzmann transport (13 atoms, 21 bands, 385 irreducible k-points): 13 s on 4 vCPUs (AMD EPYC).", "Together these used 27 vCPU-minutes."]}}